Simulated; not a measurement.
{"formula": "MnCO3", "space_group": "R-3c", "property": "the elastic constants, and the bulk, shear and Young's moduli", "method": {"name": "small strains, starting from the crystal as relaxed in revPBE+D3", "program": "our DFT code", "run_in": "revPBE+D3", "as_run": ["Our DFT code strained the relaxed crystal, in revPBE+D3."], "by_quantity": ["bulk modulus: revPBE+D3, Hill's mean"], "in_general": "The cell is strained slightly along each independent direction, its atoms are relaxed, and the elastic constants are read from the stresses, in the ground state's own method and magnetic order. The moduli are Hill's means for a dense polycrystal at 0 K. They say how a perfect crystal gives at first, and nothing of when it yields or breaks. Our DFT code, VASP or ABINIT gives the forces and stresses, and our own scripts fit the constants to them. Outside our DFT code they also relax the atoms, and they correct VASP's stress for its cutoff."}, "notes": ["Our DFT code strained the relaxed crystal, in revPBE+D3."], "caution": "Some of these results are doubtful; see the notes after them.", "values": {"bulk_modulus_in_GPa": 100, "shear_modulus_in_GPa": 44, "Young's_modulus_in_GPa": 114}, "structure": {"cell": {"a": 4.805, "c": 15.576}, "sites": [["Mn", "6b", 0, 0, 0], ["C", "6a", 0, 0, 0.25], ["O", "18e", 0.2698, 0, 0.25]], "relaxed_in": "revPBE+D3", "starting_structure": "a measured one from the Crystallography Open Database"}, "notes_on_the_results": {"notes": ["Elastic constants in GPa (atoms relaxed under strains of about 1%, x along a and y in the plane of a and b): C₁₁ = 198, C₁₂ = 84.5, C₁₃ = 65.1, C₃₃ = 114, C₄₄ = 38.8, C₁₄ = 14.9.", "A polycrystal, by Hill's mean: bulk modulus 99.5 GPa, shear modulus 43.5 GPa, Young's modulus 114 GPa, Poisson's ratio 0.31."], "on_the_method": {"caveats": ["D3's coefficients change steeply with this crystal's size, which may have given it a false cell, energy, modulus or magnetic order."]}}, "run_times": {"this_calculation": ["Our DFT code, revPBE+D3 relaxation in a fixed cell for the elastic constants, 5 runs (10 atoms, 196 k-points, spin-polarised): from 14 s (3 steps) to 36 s (5 steps) on 16 vCPUs, summing to 2.1 min."]}}